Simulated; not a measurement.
{"formula": "LiPr4CuO8", "space_group": "Cmmm", "property": "effective masses", "method": {"name": "r²SCAN without spin–orbit coupling or phonons, as the bare bands' conductivity masses, averaged over each edge's carriers at 300 K", "program": "Our DFT code and BoltzTraP2 26.3.1"}, "notes": ["A carrier's mass is the harmonic mean over directions.", "The distance to the next band is the least at one k-point, among the states within 0.1 eV of the edge.", "Real 4f levels, which are left out, can lie within the gap, and then take the place of a band edge.", "Values are capped at 50 mₑ. A heavier mass is only rough, and the interpolation's noise can make it far too light.", "Coordinates of k are in the reciprocal axes of the conventional cell.", "The remaining notes are on the crystal's structure and ground state.", "Pr is calculated as trivalent, with its 4f electrons held in the core, so their moment and levels are left out. Its PAW file is pslibrary's, regenerated with an added f projector that was set by agreement with VASP.", "Pr's filled 4f level can really lie above the anions' bands, and narrow the gap greatly.", "In our tests on oxides and fluorides of Cu or Ag that is beyond divalent, the gap in r²SCAN was typically 45 to 65% narrower than HSE06's, which may itself be too wide."], "caution": "Some of these results are doubtful; see the notes after them.", "structure": {"cell": {"a": 5.207, "b": 13.078, "c": 5.201}, "sites": [["Li", "2a", 0, 0, 0], ["Pr", "4i", 0, 0.3616, 0], ["Pr", "4j", 0, 0.1367, 0.5], ["Cu", "2c", 0.5, 0, 0.5], ["O", "4i", 0, 0.1774, 0], ["O", "4j", 0, 0.3166, 0.5], ["O", "8o", 0.2564, 0, 0.255]], "relaxed_in": "r²SCAN", "starting_structure": "a calculated one, made by putting other elements into a structure from the Materials Project or the Crystallography Open Database and relaxing it with the learned potential PET-OMat"}, "values": {"electron_mass_mₑ": 3.1, "electron_masses_by_direction_mₑ": {"along c": 2.0, "along a": 2.2, "along b": "over 50"}, "electron_density_of_states_mass_mₑ": 5.6, "effective_density_of_conduction_states_at_300_K_per_cm3": 3.3e+20, "conduction_bottom_at": "near k = (0.45, 0.01, 0.5)", "distance_to_the_next_conduction_band_eV": 3.57, "hole_mass_mₑ": 2.1, "hole_masses_by_direction_mₑ": {"along b": 0.88, "along a": 6.5, "along c": 7.7}, "hole_density_of_states_mass_mₑ": 4.7, "effective_density_of_valence_states_at_300_K_per_cm3": 2.5e+20, "valence_top_at": "near k = (0.17, 1, 0.5)", "distance_to_the_next_valence_band_eV": 0.62}, "ground_state": {"method": "r²SCAN", "program": "our DFT code", "energy_above_hull_meV_per_atom": 0, "magnetic_order_without_4f_moments": "none"}, "notes_on_the_results": {"notes": ["Electrons, whose edge lies at a point near k = (0.45, 0.01, 0.5): 2.05 mₑ along c, 2.19 along a and 66 along b, with a harmonic mean of 3.13. Their density-of-states mass, with all bands and valleys, is 5.61 mₑ. At the edge's own wavevector, the next band lies 4.30 eV higher. Among the states within 0.1 eV of the edge, that vertical distance falls to about 3.57 eV.", "HSE06 puts the conduction bottom at zone-boundary point k = (0.5, 0.5, 0.5), so the electrons' masses may differ from these.", "The gap of these bands, 1.19 eV, is well under HSE06's, 2.75, but HSE06 can overstate the gaps of such compounds, so either may be the nearer."], "on_the_method": {"known_error": "We have no test on bands as narrow as its electrons', whose masses depend strongly on the functional, and whose real carriers often hop as small polarons."}}, "run_times": {"this_property": ["Our DFT code, r²SCAN single point with band energies, 2 runs (14 atoms, 75 k-points): 9 s (bands at 2 k-points) and 17 s (bands at 62 k-points) on 4 vCPUs (Intel Xeon).", "Our DFT code, r²SCAN single point with band energies, 4 runs (14 atoms, 75 k-points): from 8 s (bands at 253 k-points) to 12 s (bands at 320 k-points) on 16 vCPUs (Intel Xeon), summing to 37 s.", "BoltzTraP2, band interpolation and Boltzmann transport (14 atoms, 2 bands, 550 irreducible k-points): 4 s on 4 vCPUs (Intel Xeon).", "Together these used 12 vCPU-minutes."]}}